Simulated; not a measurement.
{"formula": "TiCu5Sn2", "space_group": "P4/mmm", "property": "optical response and colour of a metal", "method": {"name": "r²SCAN", "program": "dft", "known_error": "In our tests on 21 metals, its reflectance near 633 nm missed the measured one by 4 percentage points in the median, but by 19 to 28 in copper, TiN and AuAl₂, and in an earlier test by 38 in VN."}, "notes": ["The spectrum is that of independent particles, without local fields or spin–orbit coupling. The free electrons' damping isn't calculated, but taken as 0.1 eV. The transitions between bands are smeared by 0.1 eV, and their lifetimes, which would smooth peaks and dips, are left out.", "A reflectance is a flat surface's at normal incidence, and the colour is that of its mirror reflection in daylight. They and ε are means over polarisations. The film is free-standing and has that mean ε, and the sunlight is AM1.5G. The sphere is far smaller than the wavelength, and a value for a range is a mean over photon energy.", "r²SCAN puts the filled d bands of Cu too high, so any transitions from them begin too low, in a true metal by some tenths of an eV.", "The lowest plasmon is taken as the first energy at which ε₁ rises through zero with an ε₂ under 2, or under 5 if that zero is sharp. The strongest peak of energy loss can lie far higher. Over 8 eV ε₁ often grazes zero, so the plasmon can be many eV wide, and another zero could have counted. Its energy hasn't been tested against measurement.", "The remaining notes are on the crystal's structure and ground state.", "r²SCAN puts grey tin, the reference for Sn, about 0.1 eV per atom too far below white tin, the metal (against the real difference in Mehl et al., arXiv:2010.07168). So a metal's formation energy can be about 0.1 eV too high for each Sn atom, as our fit to measured intermetallics also finds, with a wide scatter. That changes its energy above the hull only where elemental Sn is a competing phase."], "structure": {"cell": {"a": 4.138, "c": 6.833}, "sites": [["Ti", "1a", 0, 0, 0], ["Cu", "1d", 0.5, 0.5, 0.5], ["Cu", "4i", 0, 0.5, 0.2625], ["Sn", "1b", 0, 0, 0.5], ["Sn", "1c", 0.5, 0.5, 0]], "relaxed_in": "r²SCAN", "starting_structure": "a calculated one from the Open Quantum Materials Database"}, "values": {"unscreened_plasma_energy_of_free_electrons_eV": 4.6, "least_unscreened_plasma_energy_over_polarisations_eV": 3.69, "polarisation_of_plasmon_and_onset": "across c", "lowest_plasmon_eV": 14.56, "interband_onset_eV": null, "reflectance_percent": {"450 nm": 58, "550 nm": 59, "633 nm": 58, "650 nm": 58}, "permittivity_at_633_nm": {"ε1": -0.33, "ε2": 26}, "interband_ε2": {"0.5 eV": 29, "0.75 eV": 24, "1 eV": 24, "1.25 eV": 29, "1.5 eV": 40, "2 eV": 26, "3 eV": 15, "5 eV": 8.1}, "plasmonic_quality_−ε1/ε2_at_633_nm": 0.01, "colour_CIELAB": {"L*": 81, "a*": 0, "b*": 1, "C*": 1}, "sunlight_absorbed_by_an_opaque_piece_percent": 41, "daylight_through_a_10_nm_film_percent": 18, "width_of_hyperbolic_range_eV": 0.0, "absorption_of_a_small_sphere_in_water_um2_per_um3": {"400 to 700 nm": 13, "700 to 1350 nm": 4.5}, "mean_interband_ε2_from_800_to_2500_nm": 28}, "ground_state": {"method": "r²SCAN", "program": "dft", "energy_above_hull_meV_per_atom": 72, "magnetic_order": "none"}, "notes_on_the_results": {"notes": ["The free electrons' plasma energy is 4.60 eV (5.0 across c and 3.7 along c). The plasmon is given for light polarised across c, where the crystal conducts best. That polarisation's ε₁ first rises through zero at 1.05 eV, but with an ε₂ of 23 that is too damped to count as a plasmon. The lowest zero that is sharp, or has little loss, is the plasmon at 14.56 eV.", "Up to 8 eV, the mean ε₂ of the transitions between bands has a local peak of 40 at 1.5 eV. For light polarised across c, the ε₂ of the transitions between bands is already over 1 at 0.3 eV, the lowest energy that is looked at, so no onset is given. A clear window, in which it stays under 1 just above the plasmon, is looked for only where the plasmon lies under 5 eV.", "At 633 nm, by axis, ε is 4.0 + 23i across c and −9.0 + 32i along c. Depending on the polarisation, it reflects 54% across c and 66% along c, a contrast of 13 points by the unrounded values.", "The absorption of a small sphere of it in water has no strong, clear peak between 0.5 and 5 eV, but rises to 68 μm² per μm³ by 5 eV. The sphere's plasmon needs ε₁ near −3.5 and a small ε₂.", "From 1.57 eV to 2.58 eV, ε₁ is negative for one polarisation and positive for another, and that is the widest of several such stretches. But to count as hyperbolic it has to be larger in size than ε₂ in both, and no such range is 0.05 eV wide. Within that stretch it comes nearest at 1.80 eV, where ε is 5.0 + 22i across c and −14 + 39i along c."]}, "run_times": {"this_property": ["r²SCAN single point with independent-particle optics (8 atoms, 512 k-points, 112 bands, k·p interpolation between the k-points): 82 s on 4 vCPUs (AMD EPYC)."]}}